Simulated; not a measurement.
{"formula": "YAg", "space_group": "Pm-3m", "property": "orbital make-up of the electronic states", "method": {"name": "r²SCAN, with Löwdin's projections of the states", "program": "our DFT code", "known_error": "In our tests on 61 crystals, our DFT code and VASP agreed within 0.05 eV on a centre and 1 point on a share nine times in ten, but another choice of orbitals often changes a share by 10 to 60% of itself, and typically moves a centre by 0.1 eV, or by 0.3 for an early metal's d and 0.7 for a metal's p."}, "notes": ["Our DFT code projects the states on free atoms' orbitals, made orthogonal by Löwdin's method, and our own script averages over energy, so counts and shares are approximate.", "A shell's centre is the mean energy of the middle 80% of its filled states, over all its element's atoms, and its marks are the means around their 10% and 90% points. Its count includes its share of the bonds, so a formally empty shell has one too.", "Energies are from the Fermi level, and states are counted down to −12 eV, or −17 for Y 4d. A shell may have gaps between its marks, so its centre is a mean and needn't be a level. Weight in a distant band can pull a mark far out, and the centre too.", "Densities of states are of both spins, and are converged to about 5%, except beside narrow peaks and in dips. Those at the Fermi level are averaged over about 0.1 eV, so beside a steep edge they take in its tail.", "The rest of the states lies in shells that aren't named, such as most elements' outer s, or in no orbital, as between the atoms. Most metals' empty p shells aren't projected on, so their neighbours' counts and shares take in part of that weight.", "The d shell of Y is wide enough to take in part of the neighbours' states, so its weight in the filled states and at the Fermi level can be too high."], "caution": "The crystal's structure or ground state is in some doubt; see the notes after the results.", "structure": {"cell": {"a": 3.625}, "sites": [["Y", "1a", 0, 0, 0], ["Ag", "1b", 0.5, 0.5, 0.5]], "relaxed_in": "r²SCAN", "starting_structure": "a measured one from the Crystallography Open Database"}, "values": {"filled_shells": {"Y 4d": {"electrons_per_atom": 2.1, "centre_eV": -1.9, "lower_mark_eV": -5.3, "upper_mark_eV": -0.3}, "Ag 4d": {"electrons_per_atom": 9.7, "centre_eV": -5.22, "lower_mark_eV": -5.6, "upper_mark_eV": -4.7}}, "states_at_the_fermi_level_per_eV_per_atom": 0.56, "mean_states_per_eV_per_atom_in_ranges_from_the_fermi_level": {"−1.5 to 0 eV": 0.59, "−0.3 to 0 eV": 0.58, "0 to 0.3 eV": 0.6, "0 to 1.5 eV": 0.83}, "shares_at_the_fermi_level_percent": {"Y 4d": 69, "Ag 4d": 5, "the rest": 27}, "states_at_the_fermi_level_per_eV_per_atom_of_its_element": {"Y 4d": 0.77, "Ag 4d": 0.054}}, "ground_state": {"method": "r²SCAN", "program": "our DFT code", "energy_above_hull_meV_per_atom": 0, "magnetic_order": "none"}, "notes_on_the_results": {"notes": ["Within 1.5 eV of the Fermi level the density of states, per eV and atom and averaged over about 0.1 eV, is highest (2.28) at +0.65 eV. It stays above half of that from +0.48 to +0.78 eV. Within 1.5 eV of the Fermi level it is lowest (0.061) at +1.05 eV.", "The remaining notes are on the crystal's structure and ground state.", "Learned potentials relaxed some other structures of this formula and put them higher, and DFT didn't calculate them, so one may still be lower."]}, "run_times": {"this_property": ["Our DFT code, r²SCAN single point with density of states (2 atoms, 10×10×10 k-mesh, 18×18×18 k-mesh for the density of states): 3 s on 4 vCPUs (AMD EPYC)."]}}